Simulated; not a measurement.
{"formula": "RbCd(CO3)F", "space_group": "P-6c2", "property": "electronic permittivity and Born charges", "method": {"name": "HSE06 perturbation theory, with the ions held, on the structure from r²SCAN", "program": "dft", "known_error": "In our tests of HSE06 on 19 crystals without moments, the electronic permittivity was typically 2% from the measured one, and at worst 35% too low."}, "notes": ["The indices and the reflectance, at normal incidence, hold well below the gap and above the vibrations, and the polarisability is by Clausius and Mossotti's relation. A single permittivity is a mean over directions, and the single index and the reflectance follow from the mean electronic permittivity. The principal indices are listed lowest first, and the birefringence is their spread.", "Tensors have x along a and y in the plane of a and b, and a Born tensor is that of the atom at its site's listed position, with a row for each direction of the field.", "The structure's stability wasn't tested in HSE06.", "The remaining notes are on the crystal's structure and ground state.", "The gap in r²SCAN is typically 20 to 30% too narrow, by our tests."], "values": {"electronic_permittivity": 2.47, "refractive_index": 1.57, "principal_refractive_indices": [1.492, 1.61, 1.61], "birefringence": 0.118, "reflectance_below_the_gap": 0.049, "electronic_polarisability_Å3_per_formula_unit": 8.41, "electronic_permittivity_tensor": [[2.59, 0, 0], [0, 2.59, 0], [0, 0, 2.23]], "born_charges_e": [{"site": "Rb", "mean": 1.25, "tensor": [[1.2, 0, 0], [0, 1.2, 0], [0, 0, 1.36]]}, {"site": "Cd", "mean": 2.4, "tensor": [[2.42, 0.17, 0], [-0.17, 2.42, 0], [0, 0, 2.37]]}, {"site": "C", "mean": 2.17, "tensor": [[3.14, -0.57, 0], [0.57, 3.14, 0], [0, 0, 0.24]]}, {"site": "O", "mean": -1.53, "tensor": [[-1.66, -0.41, 0], [-0.71, -2.2, 0], [0, 0, -0.72]]}, {"site": "F", "mean": -1.25, "tensor": [[-0.98, 0, 0], [0, -0.98, 0], [0, 0, -1.81]]}]}, "structure": {"cell": {"a": 5.215, "c": 9.093}, "sites": [["Rb", "2a", 0, 0, 0], ["Cd", "2d", "1/3", "2/3", 0.25], ["C", "2f", "2/3", "1/3", 0.25], ["O", "6k", 0.3952, 0.1231, 0.25], ["F", "2c", "1/3", "2/3", 0]], "relaxed_in": "r²SCAN", "starting_structure": "a measured one from the Crystallography Open Database"}, "ground_state": {"method": "r²SCAN", "program": "dft", "energy_above_hull_meV_per_atom": 0, "magnetic_order": "none"}, "run_times": {"this_property": ["HSE06 single point (14 atoms, 18 k-points): 12 s on 16 vCPUs (AMD EPYC).", "HSE06 DFPT permittivity and Born charges with their ground state (14 atoms, 18 k-points, further k-points of its own for the field's response): 42 s on 16 vCPUs (AMD EPYC).", "Together these used 14 vCPU-minutes."]}}